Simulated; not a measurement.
{"formula": "BaLaAgS3", "space_group": "Cmcm", "property": "Seebeck coefficient against doping and temperature", "of": {"carriers": "electrons"}, "method": {"name": "Boltzmann equation at a constant relaxation time, on r²SCAN's bands with spin–orbit coupling and without rVV10", "program": "The DFT code and BoltzTraP2 26.3.1", "known_error": "In our only tests with gaps over 1 eV in r²SCAN, on three oxides and TiCoSb, whose gaps reach 2.2 eV, it fell short of all 14 measured coefficients, typically by a third. Our checks add no k-points between the lines that a note describes, so a value can occasionally be off by several times what they show, above all where many bands cross near an edge, as in a supercell."}, "notes": ["Each mass is that of one parabolic band with as many electrons and the same conductivity or Seebeck coefficient.", "The values without an axis are for grains of all orientations side by side.", "While one sign of carrier conducts, the coefficient depends on how the relaxation time changes with energy, and not on its length. The second set of values has scattering in proportion to the density of states, which in doped crystals missed measurements by more, nearly always falling short, and sometimes had the wrong sign.", "The highest power factor is sought among the dopings of 10¹⁷ to 10²¹ per cm³ that give the coefficient the carriers' own sign, and leave the Fermi level within 0.5 eV of the gap.", "Doping only moves the Fermi level in the static crystal's bands, which is crude at 10²¹ per cm³. Phonon drag and polarons are left out, and whether the crystal can be so doped or so heated isn't calculated.", "The remaining notes are on the crystal's structure and ground state.", "r²SCAN+rVV10 puts Cu's and Ag's filled d levels too high, so such a compound's gap is typically 0.6 to 1.1 eV too narrow, and can close."], "structure": {"cell": {"a": 4.239, "b": 13.673, "c": 10.716}, "sites": [["Ag", "4c", 0, 0.4719, 0.25], ["Ba", "4c", 0, 0.7474, 0.25], ["La", "4a", 0, 0, 0], ["S", "4c", 0, 0.0796, 0.25], ["S", "8f", 0, 0.3615, 0.0614]], "relaxed_in": "r²SCAN+rVV10", "starting_structure": "a calculated one from the Open Quantum Materials Database"}, "values": {"net_doping_per_cm3": [1e+18, 1e+19, 1e+20, 1e+21], "seebeck_coefficient_microvolt_per_K": {"300 K": [-474, -279, -110, -27], "600 K": [-566, -369, -182, -53], "900 K": [-619, -422, -230, -75]}, "seebeck_coefficient_with_scattering_by_density_of_states_microvolt_per_K": {"300 K": [-429, -236, -78, -11], "600 K": [-517, -321, -139, -24], "900 K": [-568, -371, -182, -38]}, "seebeck_coefficient_by_axis_microvolt_per_K": {"a": {"300 K": [-476, -281, -112, -29], "600 K": [-569, -372, -185, -57], "900 K": [-624, -426, -234, -83]}, "b": {"300 K": [-475, -280, -111, -23], "600 K": [-566, -369, -182, -43], "900 K": [-617, -419, -226, -60]}, "c": {"300 K": [-470, -275, -106, null], "600 K": [-559, -361, -175, null], "900 K": [-612, -414, -223, -73]}}, "conductivity_over_relaxation_time_1e18_per_ohm_m_s": {"300 K": [0.034, 0.34, 3.4, 30], "600 K": [0.033, 0.33, 3.3, 29], "900 K": [0.032, 0.32, 3.2, 28]}, "conductivity_over_relaxation_time_by_axis_1e18_per_ohm_m_s": {"a": {"300 K": [0.05, 0.5, 5.0, 48], "600 K": [0.05, 0.5, 5.0, 47], "900 K": [0.05, 0.5, 4.9, 46]}, "b": {"300 K": [0.028, 0.28, 2.8, 24], "600 K": [0.028, 0.28, 2.8, 23], "900 K": [0.027, 0.27, 2.7, 22]}, "c": {"300 K": [0.024, 0.24, 2.2, null], "600 K": [0.022, 0.22, 2.1, null], "900 K": [0.021, 0.21, 2.0, 17]}}, "fermi_level_above_the_conduction_band_bottom_eV": {"300 K": [-0.08, -0.01, 0.08, 0.39], "600 K": [-0.21, -0.09, 0.06, 0.38], "900 K": [-0.36, -0.18, 0.02, 0.37]}, "conductivity_mass_in_electron_masses": {"300 K": [0.83, 0.83, 0.84, 0.94], "600 K": [0.84, 0.85, 0.86, 0.96], "900 K": [0.87, 0.87, 0.88, 0.99]}, "seebeck_mass_in_electron_masses": {"300 K": [0.86, 0.86, 0.87, 0.91], "600 K": [0.88, 0.88, 0.88, 0.89], "900 K": [0.88, 0.89, 0.89, 0.86]}, "highest_power_factor_over_relaxation_time_1e10_W_per_m_K2_s": {"300 K": 4.1, "600 K": 12, "900 K": 21}, "doping_at_that_power_factor_per_cm3": {"300 K": 8e+19, "600 K": 2e+20, "900 K": 3e+20}, "seebeck_coefficient_at_that_power_factor_microvolt_per_K": {"300 K": -127, "600 K": -132, "900 K": -139}, "gap_of_these_bands_eV": 2.17}, "ground_state": {"method": "r²SCAN+rVV10", "program": "dft", "energy_above_hull_meV_per_atom": 0, "magnetic_order": "none"}, "notes_on_the_results": {"notes": ["The bands have a gap of 2.17 eV, against a gap of 2.18 eV without spin–orbit coupling. r²SCAN puts empty f bands too low and filled ones too high, so these results would be unreliable if the narrow f bands of La lay near a band edge, which this calculation doesn't tell.", "Within 0.3 eV of their bottom, the conduction bands have minima at the zone-boundary point k = (0, 1, 0) (one valley). Here k is in the reciprocal axes of the conventional cell. Valleys with a barrier of under 15 meV between them count as one. Where two bands cross, the interpolation can make the crossing look like a valley.", "The sums count the calculated bands' states within 1.2 eV of the band edges, with BoltzTraP2's limit on the Fermi function's argument (fd._FD_XMAX) set to 60. For the second set, our script finds the mean squared velocity at each energy in bins of 0.005 meV, on up to eight randomly shifted k-meshes.", "BoltzTraP2 interpolated the bands from 404 k-points that symmetry leaves distinct, and misses further points near the edges by about 1 meV. The crystal's lattice planes lie up to 10.7 Å apart, so each k-point near a band edge was put on a line of 12 across the zone, at right angles to those planes. As a check, the sums were repeated with lines of half as many, and with a Fourier series that is smoother from one line to the next, each time with other random shifts. That changes the given tables of Seebeck coefficients and conductivities by 5% or less, with a coefficient's size taken as at least 86 μV/K and at most 500. Any that it changes by over 5%, or doesn't give, is null, as is an axis's coefficient wherever its conductivity is. So is any mass or power factor that rests on one, or itself changes by over 10%, or whose best doping isn't settled."]}, "run_times": {"this_property": ["r²SCAN single point, 2 runs (12 atoms): 19 s (48 k-points) and 38 s (144 k-points) on 4 vCPUs (AMD EPYC).", "r²SCAN single point with band energies, 3 runs (12 atoms, 48 k-points): from 21 s (bands at 8 k-points) to 39 s (bands at 52 k-points) on 4 vCPUs (AMD EPYC), summing to 83 s.", "r²SCAN+SOC single point with band energies, 3 runs (12 atoms, 48 k-points): from 22 s (bands at 34 k-points) to 57 s (bands at 60 k-points) on 16 vCPUs, summing to 1.9 min.", "r²SCAN+SOC single point with band energies (12 atoms, 48 k-points, bands at 247 k-points): 61 s on 16 vCPUs (Intel Xeon).", "BoltzTraP2, band interpolation and Boltzmann transport, 3 runs (12 atoms, 14 bands): from 15 s (271 irreducible k-points) to 17 s (404 irreducible k-points) on 4 vCPUs (Intel Xeon), summing to 48 s.", "BoltzTraP2, band interpolation and search for valleys (12 atoms, 14 bands, 163 irreducible k-points): 4 s on 4 vCPUs (AMD EPYC).", "Together these used 59 vCPU-minutes."]}}